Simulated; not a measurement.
{"formula": "Mg8Ru", "space_group": "I4/mmm", "property": "optical response and colour of a metal", "method": {"name": "r²SCAN", "program": "dft", "known_error": "In our tests on 21 metals, its reflectance near 633 nm missed the measured one by 4 percentage points in the median, but by 19 to 28 in copper, TiN and AuAl₂, and in an earlier test by 38 in VN."}, "notes": ["The spectrum is that of independent particles, without local fields or spin–orbit coupling. The free electrons' damping isn't calculated, but taken as 0.1 eV. The transitions between bands are smeared by 0.1 eV, and their lifetimes, which would smooth peaks and dips, are left out.", "A reflectance is a flat surface's at normal incidence, and the colour is that of its mirror reflection in daylight. They and ε are means over polarisations. The film is free-standing and has that mean ε, and the sunlight is AM1.5G. The sphere is far smaller than the wavelength, and a value for a range is a mean over photon energy.", "The lowest plasmon is taken as the first energy at which ε₁ rises through zero with an ε₂ under 2, or under 5 if that zero is sharp. The strongest peak of energy loss can lie far higher. Over 8 eV ε₁ often grazes zero, so the plasmon can be many eV wide, and another zero could have counted. Its energy hasn't been tested against measurement."], "caution": "The crystal's structure or ground state is in some doubt; see the notes after the results.", "structure": {"cell": {"a": 10.185, "c": 3.505}, "sites": [["Mg", "8h", 0.3522, 0.3522, 0], ["Mg", "8i", 0.3293, 0, 0], ["Ru", "2a", 0, 0, 0]], "relaxed_in": "r²SCAN", "starting_structure": "a calculated one from the Alexandria database"}, "values": {"unscreened_plasma_energy_of_free_electrons_eV": 4.1, "least_unscreened_plasma_energy_over_polarisations_eV": 3.84, "polarisation_of_plasmon_and_onset": "along c", "lowest_plasmon_eV": 12.17, "interband_onset_eV": null, "reflectance_percent": {"450 nm": 74, "550 nm": 71, "633 nm": 68, "650 nm": 68}, "permittivity_at_633_nm": {"ε1": -12, "ε2": 33}, "interband_ε2": {"0.5 eV": 83, "0.75 eV": 60, "1 eV": 40, "1.25 eV": 33, "1.5 eV": 38, "2 eV": 31, "3 eV": 11, "5 eV": 2.2}, "plasmonic_quality_−ε1/ε2_at_633_nm": 0.35, "colour_CIELAB": {"L*": 87, "a*": 0, "b*": -3, "C*": 3}, "sunlight_absorbed_by_an_opaque_piece_percent": 31, "daylight_through_a_10_nm_film_percent": 14, "width_of_hyperbolic_range_eV": 0.0, "absorption_of_a_small_sphere_in_water_um2_per_um3": {"400 to 700 nm": 10, "700 to 1350 nm": 3.9}, "mean_interband_ε2_from_800_to_2500_nm": 48}, "ground_state": {"method": "r²SCAN", "program": "dft", "energy_above_hull_meV_per_atom": 47, "magnetic_order": "none"}, "notes_on_the_results": {"notes": ["The free electrons' plasma energy is 4.10 eV (3.8 across c and 4.6 along c). The plasmon is given for light polarised along c, where the crystal conducts best. That polarisation's ε₁ first rises through zero at 1.11 eV, but with an ε₂ of 21 that is too damped to count as a plasmon. The lowest zero that is sharp, or has little loss, is the plasmon at 12.17 eV.", "Up to 8 eV, the mean ε₂ of the transitions between bands has a local peak of 83 at 0.5 eV. For light polarised along c, the ε₂ of the transitions between bands is already over 1 at 0.3 eV, the lowest energy that is looked at, so no onset is given. A clear window, in which it stays under 1 just above the plasmon, is looked for only where the plasmon lies under 5 eV.", "At 633 nm, depending on the polarisation, it reflects 70% across c and 64% along c, a contrast of 7 points by the unrounded values.", "The absorption of a small sphere of it in water has no strong, clear peak between 0.5 and 5 eV, but rises to 233 μm² per μm³ by 5 eV. The sphere's plasmon needs ε₁ near −3.5 and a small ε₂.", "From 1.11 eV to 1.85 eV, ε₁ is negative for one polarisation and positive for another, and that is the widest of several such stretches. But to count as hyperbolic it has to be larger in size than ε₂ in both, and no such range is 0.05 eV wide. Within that stretch it comes nearest at 1.17 eV, where ε is −8.4 + 38i across c and 5.4 + 22i along c.", "The remaining notes are on the crystal's structure and ground state.", "The crystal's relaxation moved far from the starting structure."]}, "run_times": {"this_property": ["r²SCAN single point with independent-particle optics (9 atoms, 375 k-points, 107 bands, k·p interpolation between the k-points): 58 s on 4 vCPUs (Intel Xeon)."]}}